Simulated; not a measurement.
{"formula": "Sr2Pt5Si4", "space_group": "Fmmm", "property": "plasma frequency and Fermi velocity", "method": {"name": "r²SCAN", "program": "The DFT code and BoltzTraP2 26.3.1", "known_error": "In our tests on 28 metals, its plasma frequencies missed the measured ones by 13% in the median and were mostly too high, most of all in the magnets Fe and FeSn, at 1.7 and 2.6 times the measured."}, "notes": ["BoltzTraP2 interpolated the bands from 475 irreducible k-points. The sums over the Fermi surface are at 300 K, without spin–orbit coupling. The plasma frequency is Drude's, unscreened. All electrons are taken to have one mean free path λ, which isn't calculated. Correlations that make electrons heavier are left out."], "values": {"plasma_frequency_eV": 3.87, "rms_fermi_velocity_1e5_m_per_s": 4.81, "resistivity_times_mean_free_path_1e-16_ohm_m2": 17.4, "lowest_plasma_frequency_eV": 2.82, "highest_plasma_frequency_eV": 5.31, "resistivity_times_mean_free_path_along_best_axis_1e-16_ohm_m2": 10.7, "resistivity_times_mean_free_path_along_worst_axis_1e-16_ohm_m2": 26.7}, "structure": {"cell": {"a": 5.552, "b": 10.367, "c": 14.502}, "sites": [["Sr", "8i", 0, 0, 0.3649], ["Pt", "4a", 0, 0, 0], ["Pt", "8e", 0.25, 0.25, 0], ["Pt", "8f", 0.25, 0.25, 0.25], ["Si", "16m", 0, 0.1637, 0.1256]], "relaxed_in": "r²SCAN", "starting_structure": "a calculated one from the Alexandria database"}, "ground_state": {"method": "r²SCAN", "program": "dft", "energy_above_hull_meV_per_atom": 99, "magnetic_order": "none"}, "notes_on_the_results": {"notes": ["The plasma frequency is 5.31 eV along c, 2.96 along a and 2.82 along b, with a root mean square of 3.87. On their own k-mesh, these sums have 0.47 states per eV and atom at the Fermi level.", "The resistivity times λ is 10.7 × 10⁻¹⁶ Ω m² along c, 24.2 along a and 26.7 along b, with a harmonic mean of 17.4."]}, "run_times": {"this_property": ["r²SCAN single point with band energies, 5 runs (11 atoms, 240 k-points): from 9 s (bands at 90 k-points) to 21 s (bands at 320 k-points) on 16 vCPUs (AMD EPYC), summing to 81 s.", "BoltzTraP2, band interpolation and Boltzmann transport, 3 runs (11 atoms, 5 bands): from 3 s (90 irreducible k-points) to 5 s (475 irreducible k-points) on 4 vCPUs (AMD EPYC), summing to 11 s.", "Together these used 22 vCPU-minutes."]}}